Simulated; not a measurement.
{"series": "β-hydride elimination, as the top layers change (reaction: C₂H₅* → H* + C₂H₄(g); crystal: Si; face: (001)-2×1; cover of the other sites: none; site: the two atoms of one dimer; other atom's group: H)", "what_changes": "the top layers", "about": "These values are gathered from the members' own records, and the series may have further members that aren't given here. A pair of members is compared in the methods that have both. The methods disagree on it if two put it in opposite orders, each by more than any stated margin, and it's otherwise too close to tell if one is within that margin. Signs are counted likewise. A percentage is null where the mean size is within the margin. Agreement between methods doesn't show that they're right.", "quantities": [{"quantity": "the barrier from the lowest earlier minimum on the surface to the saddle, in eV", "methods_and_checks": ["Plane-wave PAW DFT on slabs in the DFT code, with no zero-point terms. A learned potential proposed the structures, r²SCAN+rVV10 converged them, and any other method is a single point on those. Too few measurements were found to check this sort of step. Against 2 barriers to ethylene's leaving from ethyl groups on Si(001), with and without Ge, with zero-point terms added and the lowest of our mechanisms for each, r²SCAN+rVV10 was off by 0.06 eV on average (3% of their mean size), and too high in 1. On the same structures the error was 0.17 eV (9%) in HSE06-D3(BJ), 0.16 eV (8%) in rev-vdW-DF2, 0.59 eV (31%) in RPBE. Both references rest on desorption peaks with an assumed prefactor, and are uncertain by about 15%. RPBE has no dispersion term, so can put a state that dispersion binds, as it does a large adsorbed molecule, far too high. The methods' agreement is therefore also counted without it."], "members": [{"member": "the crystal's own, at the two atoms of one dimer (Si–C₂H₅ and Si–H)", "note": "Its own record lists a doubt.", "r²SCAN+rVV10": 1.85, "HSE06-D3(BJ)": 2.06, "rev-vdW-DF2": 1.74, "RPBE": 1.77}, {"member": "with its top layer of Ge, at the two atoms of one dimer (Ge–C₂H₅ and Ge–H)", "note": "Its own record lists a doubt.", "r²SCAN+rVV10": 1.8, "HSE06-D3(BJ)": 1.98, "rev-vdW-DF2": 1.69, "RPBE": 1.73}], "agreement": {"margin": 0.03, "all methods but RPBE": {"on_each_member's_sign": {"agree": 2, "disagree": 0}, "on_each_pair's_order": {"agree": 1, "disagree": 0}}, "all methods": {"on_each_member's_sign": {"agree": 2, "disagree": 0}, "on_each_pair's_order": {"agree": 1, "disagree": 0}}, "HSE06-D3(BJ) against r²SCAN+rVV10": {"on_each_member's_sign": {"agree": 2, "disagree": 0}, "on_each_pair's_order": {"agree": 1, "disagree": 0}, "mean_difference": 0.195, "mean_absolute_difference_as_percent_of_the_mean_size": 10.7, "mean_absolute_difference_in_changes_between_members_as_percent_of_their_mean_size": 60.0}, "rev-vdW-DF2 against r²SCAN+rVV10": {"on_each_member's_sign": {"agree": 2, "disagree": 0}, "on_each_pair's_order": {"agree": 1, "disagree": 0}, "mean_difference": -0.11, "mean_absolute_difference_as_percent_of_the_mean_size": 6.0, "mean_absolute_difference_in_changes_between_members_as_percent_of_their_mean_size": 0.0}, "RPBE against r²SCAN+rVV10": {"on_each_member's_sign": {"agree": 2, "disagree": 0}, "on_each_pair's_order": {"agree": 1, "disagree": 0}, "mean_difference": -0.075, "mean_absolute_difference_as_percent_of_the_mean_size": 4.1, "mean_absolute_difference_in_changes_between_members_as_percent_of_their_mean_size": 20.0}}}, {"quantity": "the largest rise on the whole way from the reactants to the products, any desorption included, in eV", "methods_and_checks": ["Plane-wave PAW DFT on slabs in the DFT code, with no zero-point terms. A learned potential proposed the structures, r²SCAN+rVV10 converged them, and any other method is a single point on those. Too few measurements were found to check this sort of step. Against 2 barriers to ethylene's leaving from ethyl groups on Si(001), with and without Ge, with zero-point terms added and the lowest of our mechanisms for each, r²SCAN+rVV10 was off by 0.06 eV on average (3% of their mean size), and too high in 1. On the same structures the error was 0.17 eV (9%) in HSE06-D3(BJ), 0.16 eV (8%) in rev-vdW-DF2, 0.59 eV (31%) in RPBE. Both references rest on desorption peaks with an assumed prefactor, and are uncertain by about 15%. RPBE has no dispersion term, so can put a state that dispersion binds, as it does a large adsorbed molecule, far too high. The methods' agreement is therefore also counted without it."], "members": [{"member": "the crystal's own, at the two atoms of one dimer (Si–C₂H₅ and Si–H)", "note": "Its own record lists a doubt.", "r²SCAN+rVV10": 1.88, "HSE06-D3(BJ)": 2.06, "rev-vdW-DF2": 1.96, "RPBE": 1.77}, {"member": "with its top layer of Ge, at the two atoms of one dimer (Ge–C₂H₅ and Ge–H)", "note": "Its own record lists a doubt.", "r²SCAN+rVV10": 1.94, "HSE06-D3(BJ)": 2.1, "rev-vdW-DF2": 2.0, "RPBE": 1.73}], "agreement": {"margin": 0.03, "all methods but RPBE": {"on_each_member's_sign": {"agree": 2, "disagree": 0}, "on_each_pair's_order": {"agree": 1, "disagree": 0}}, "all methods": {"on_each_member's_sign": {"agree": 2, "disagree": 0}, "on_each_pair's_order": {"agree": 0, "disagree": 1}}, "HSE06-D3(BJ) against r²SCAN+rVV10": {"on_each_member's_sign": {"agree": 2, "disagree": 0}, "on_each_pair's_order": {"agree": 1, "disagree": 0}, "mean_difference": 0.17, "mean_absolute_difference_as_percent_of_the_mean_size": 8.9, "mean_absolute_difference_in_changes_between_members_as_percent_of_their_mean_size": 33.3}, "rev-vdW-DF2 against r²SCAN+rVV10": {"on_each_member's_sign": {"agree": 2, "disagree": 0}, "on_each_pair's_order": {"agree": 1, "disagree": 0}, "mean_difference": 0.07, "mean_absolute_difference_as_percent_of_the_mean_size": 3.7, "mean_absolute_difference_in_changes_between_members_as_percent_of_their_mean_size": 33.3}, "RPBE against r²SCAN+rVV10": {"on_each_member's_sign": {"agree": 2, "disagree": 0}, "on_each_pair's_order": {"agree": 0, "disagree": 1}, "mean_difference": -0.16, "mean_absolute_difference_as_percent_of_the_mean_size": 8.4, "mean_absolute_difference_in_changes_between_members_as_percent_of_their_mean_size": 166.7}}}, {"quantity": "the reaction energy, in eV", "methods_and_checks": ["Plane-wave PAW DFT on slabs in the DFT code, with no zero-point terms. A learned potential proposed the structures, r²SCAN+rVV10 converged them, and any other method is a single point on those. Too few measurements were found to check this sort of step. Against 2 barriers to ethylene's leaving from ethyl groups on Si(001), with and without Ge, with zero-point terms added and the lowest of our mechanisms for each, r²SCAN+rVV10 was off by 0.06 eV on average (3% of their mean size), and too high in 1. On the same structures the error was 0.17 eV (9%) in HSE06-D3(BJ), 0.16 eV (8%) in rev-vdW-DF2, 0.59 eV (31%) in RPBE. Both references rest on desorption peaks with an assumed prefactor, and are uncertain by about 15%. RPBE has no dispersion term, so can put a state that dispersion binds, as it does a large adsorbed molecule, far too high. The methods' agreement is therefore also counted without it."], "members": [{"member": "the crystal's own, at the two atoms of one dimer (Si–C₂H₅ and Si–H)", "note": "Its own record lists a doubt.", "r²SCAN+rVV10": 1.73, "HSE06-D3(BJ)": 1.84, "rev-vdW-DF2": 1.6, "RPBE": 1.14}, {"member": "with its top layer of Ge, at the two atoms of one dimer (Ge–C₂H₅ and Ge–H)", "note": "Its own record lists a doubt.", "r²SCAN+rVV10": 1.62, "HSE06-D3(BJ)": 1.73, "rev-vdW-DF2": 1.49, "RPBE": 1.04}], "agreement": {"margin": 0.03, "all methods but RPBE": {"on_each_member's_sign": {"agree": 2, "disagree": 0}, "on_each_pair's_order": {"agree": 1, "disagree": 0}}, "all methods": {"on_each_member's_sign": {"agree": 2, "disagree": 0}, "on_each_pair's_order": {"agree": 1, "disagree": 0}}, "HSE06-D3(BJ) against r²SCAN+rVV10": {"on_each_member's_sign": {"agree": 2, "disagree": 0}, "on_each_pair's_order": {"agree": 1, "disagree": 0}, "mean_difference": 0.11, "mean_absolute_difference_as_percent_of_the_mean_size": 6.6, "mean_absolute_difference_in_changes_between_members_as_percent_of_their_mean_size": 0.0}, "rev-vdW-DF2 against r²SCAN+rVV10": {"on_each_member's_sign": {"agree": 2, "disagree": 0}, "on_each_pair's_order": {"agree": 1, "disagree": 0}, "mean_difference": -0.13, "mean_absolute_difference_as_percent_of_the_mean_size": 7.8, "mean_absolute_difference_in_changes_between_members_as_percent_of_their_mean_size": 0.0}, "RPBE against r²SCAN+rVV10": {"on_each_member's_sign": {"agree": 2, "disagree": 0}, "on_each_pair's_order": {"agree": 1, "disagree": 0}, "mean_difference": -0.585, "mean_absolute_difference_as_percent_of_the_mean_size": 34.9, "mean_absolute_difference_in_changes_between_members_as_percent_of_their_mean_size": 9.1}}}]}